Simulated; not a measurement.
{"formula": "YAu3Zn3", "space_group": "R-3", "property": "relaxed structure and formation energy", "method": {"name": "r²SCAN", "program": "our DFT code", "known_error": "On alloys and other crystals with few anions or none in our tests, it missed measured formation enthalpies by 0.05 eV per atom and volumes by 1.5% on average. Its competing phases and elements may have used any of our builds. Put on one zero, their energies agreed within 0.13 meV per atom in nine of ten, but about one magnetic run in fifty ended in another state."}, "notes": ["A learned potential took the relaxation's first steps, and DFT finished it. No distortion of lower symmetry was looked for, except any that an order of spins or orbitals brings, so the crystal may be unstable against one.", "The values with spin–orbit coupling rest on a further run, with no atom moved. All the others leave it out. In our tests on six compounds, our DFT code and VASP differed by 0.01 eV per atom on average in the coupling's effect on the formation energy.", "The hull is built from a list of measured and predicted phases of these elements, in the same method. Most of those were relaxed by a learned potential and then loosely by DFT, which in a few left the potential's cell as it was.", "In our tests the cohesive energies of 22 transition metals missed by 0.4 eV per atom on average, and a compound carries its elements' errors in proportion.", "The states at the Fermi level are averaged over about 0.1 eV.", "The formation energy is relative to hcp Y (ferromagnetic in r²SCAN, unlike the real metal; the moments lower that metal by about 40 meV per Y atom), fcc Au and hcp Zn.", "Our list of phases has no other structure of this formula, so none was compared."], "structure": {"cell": {"a": 6.94, "c": 18.625}, "sites": [["Y", "6c", 0, 0, 0.1616], ["Au", "18f", 0.0036, 0.243, 0.5691], ["Zn", "18f", 0.0196, 0.4176, 0.374]], "relaxed_in": "r²SCAN", "before_relaxation": {"source": "a calculated one from the Alexandria database", "space_group": "R-3", "cell": {"a": 7.043, "c": 18.686}, "sites": [["Y", "6c", 0, 0, 0.1616], ["Au", "18f", 0.0038, 0.2435, 0.5678], ["Zn", "18f", 0.0208, 0.4193, 0.3745]]}}, "values": {"formation_energy_eV_per_atom": -0.445, "energy_above_hull_meV_per_atom": 74, "cohesive_energy_eV_per_atom": 3.13, "band_gap_eV": 0.0, "states_at_fermi_level_per_eV_per_atom": 0.27, "unenhanced_sommerfeld_coefficient_mJ_per_K2_per_mol_of_atoms": 0.63, "density_g_per_cm3": 11.23, "volume_Å3_per_atom": 18.5, "magnetic_order": "none", "formation_energy_with_spin_orbit_eV_per_atom": -0.463, "band_gap_with_spin_orbit_eV": 0.0, "states_at_fermi_level_with_spin_orbit_per_eV_per_atom": 0.27, "dimensions_of_bonding": 3, "is_polar": false, "nearest_neighbours_Å": {"Au–Zn": 2.62, "Y–Au": 2.93}, "neighbours": {"Y": "6 Au (3 at 2.93 and 3 at 3.04 Å) and 6 Zn (3 at 3.15 and 3 at 3.16 Å)", "Au": "4 Zn at 2.62 to 2.73 Å, 4 Au (2 at 2.90 and 2 at 3.07 Å) and 2 Y at 2.93 and 3.04 Å", "Zn": "4 Au at 2.62 to 2.73 Å, 3 Zn (2 at 2.68 and 1 at 3.20 Å) and 2 Y at 3.15 and 3.16 Å"}, "lowest_mixture_of_other_formulas": [{"formula": "YAu6Zn6", "space_group": "P6/mmm", "share_of_atoms": 0.464, "formation_energy_eV_per_atom": -0.409, "structure_is_from": "Alexandria"}, {"formula": "YAu2Zn3", "space_group": "P6/mmm", "share_of_atoms": 0.429, "formation_energy_eV_per_atom": -0.538, "structure_is_from": "OQMD"}, {"formula": "YAu2", "space_group": "I4/mmm", "share_of_atoms": 0.107, "formation_energy_eV_per_atom": -0.919, "structure_is_from": "the Materials Project"}], "energy_above_that_mixture_meV_per_atom": 74}, "notes_on_the_results": {"notes": ["No lower state came from starting with parallel spins.", "Its electrons could fill whole bands, but these overlap the next by at least 1.69 eV."]}, "run_times": {"relaxation_and_ground_state": ["The learned potential PET-MAD, first guess at the structure, which DFT may not use (14 atoms): 9 s on 4 vCPUs (AMD EPYC).", "Our DFT code, r²SCAN single point, 2 runs (14 atoms): 7 s (5×5×5 k-mesh, light settings) and 23 s (50 k-points, spin-polarised) on 4 vCPUs.", "Our DFT code, r²SCAN single point, 3 runs (14 atoms): from 4 s (5×5×5 k-mesh, spin-polarised, light settings) to 11 s (7×7×7 k-mesh) on 16 vCPUs, summing to 20 s.", "Our DFT code, r²SCAN relaxation (14 atoms, 196 k-points, 6 steps): 10 s on 16 vCPUs (AMD EPYC).", "Our DFT code, r²SCAN single point with band energies (14 atoms, 6×6×6 k-mesh, bands at 172 k-points): 14 s on 16 vCPUs (AMD EPYC).", "Our DFT code, r²SCAN single point with density of states (14 atoms, 98 k-points, 784-point k-mesh for the density of states): 26 s on 16 vCPUs (Intel Xeon).", "Our DFT code, r²SCAN+SOC single point with density of states (14 atoms, 98 k-points, 784-point k-mesh for the density of states): 83 s on 16 vCPUs (Intel Xeon).", "Together these used 43 vCPU-minutes."]}}